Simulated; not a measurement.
{"formula": "BaPtRuO6", "space_group": "P312", "property": "phonon spectrum", "method": {"name": "harmonic phonons by finite displacements in r²SCAN", "program": "The DFT code for the forces and phonopy 4.13 for the dynamical matrices, with our own scripts for the force constants, their interpolation and the sums", "known_error": "In our tests on crystals that r²SCAN makes magnetic metals, the highest optical frequency at Γ, without any longitudinal shift, was typically 4% from the measured one and at worst 19% (12 crystals), but it gave a stable ferromagnet (hcp Co) a large imaginary mode in two programs. Those tests had phonopy's usual interpolation, and not this one, which hasn't been tested against measurement. It's least sure for the softest sound waves, which it can make too stiff or too soft, and so for the displacements, above all in layers, chains or molecules."}, "notes": ["The force constants are from frozen waves at 4 distinct wavevectors, on a superlattice that is at least 10 Å across. The softest waves were calculated again with more k-points.", "The electrons are smeared by 0.15 eV, which weakens any anomaly that comes from the Fermi surface.", "The sums over the modes are given whether or not the crystal survives to each temperature, and leave out anharmonicity, thermal expansion, the electrons' part and the spins' part.", "The k-points can move a metal's low modes far: in our tests a denser mesh raised one by half in one metal, and made a large imaginary one real in another.", "The spectrum is that of this magnetic state, and weak moments that the real metal lacks could hide an instability.", "An instability that the Fermi surface causes between the calculated wavevectors could be missed, as could a weak one to a uniform strain.", "The Debye temperature is that of a Debye spectrum with the same mean frequency, and can lie far from the usual one, which rests on the sound waves.", "The values leave out spin–orbit coupling.", "The remaining notes are on the crystal's structure and ground state.", "Without a U, r²SCAN can turn an insulating oxide or halide with moments into a metal.", "The magnetic orders were compared without spin–orbit coupling, which is strong on Ru, and can change which is lowest.", "r²SCAN can give a metal moments that are too large, or that the real one lacks, and can choose the wrong order."], "caution": "Some of these results are doubtful; see the notes after them.", "structure": {"cell": {"a": 5.267, "c": 5.653}, "sites": [["Ba", "1a", 0, 0, 0], ["Pt", "1d", "1/3", "2/3", 0.5], ["Ru", "1f", "2/3", "1/3", 0.5], ["O", "6l", 0.3861, 0.0072, 0.3111]], "relaxed_in": "r²SCAN", "starting_structure": "a calculated one from the Alexandria database"}, "values": {"has_imaginary_modes": false, "highest_frequency_cm-1": 666, "optical_frequencies_at_gamma_cm-1": [89, 89, 101, 190, 199, 199, 229, 246, 246, 284, 284, 314, 440, 440, 513, 518, 518, 560, 560, 561, 580, 580, 610, 666], "frequencies_at_zone_boundary_cm-1": {"L": [32, 66, 78, 95, 99, 113, 160, 187, 208, 228, 241, 253, 258, 285, 304, 471, 482, 484, 517, 525, 540, 549, 553, 579, 597, 597, 608], "M": [48, 57, 84, 92, 99, 105, 163, 190, 206, 232, 240, 247, 257, 281, 314, 477, 483, 490, 495, 523, 545, 549, 562, 575, 579, 603, 634], "A": [50, 50, 74, 74, 79, 107, 191, 197, 197, 237, 256, 256, 282, 282, 304, 464, 464, 515, 515, 524, 560, 560, 568, 568, 576, 617, 633]}, "dispersion_cm-1": {"(ζ, 0, 0)": {"ζ = 0": [0, 0, 0, 89, 89, 101, 189, 199, 199, 229, 246, 246, 284, 284, 314, 440, 440, 513, 518, 518, 560, 560, 561, 580, 580, 610, 666], "ζ = 1/4*": [22, 50, 78, 83, 99, 110, 157, 199, 201, 236, 243, 248, 275, 285, 309, 463, 463, 502, 505, 519, 553, 554, 570, 570, 579, 608, 645], "ζ = 1/2": [48, 57, 84, 92, 99, 105, 163, 190, 206, 232, 240, 247, 257, 281, 314, 477, 483, 490, 495, 523, 545, 549, 562, 575, 579, 603, 634]}, "(ζ, ζ, 0)": {"ζ = 0": [0, 0, 0, 89, 89, 101, 189, 199, 199, 229, 246, 246, 284, 284, 314, 440, 440, 513, 518, 518, 560, 560, 561, 580, 580, 610, 666], "ζ = 1/3*": [60, 73, 92, 93, 98, 102, 170, 185, 194, 228, 256, 256, 259, 260, 321, 470, 488, 494, 501, 522, 526, 546, 550, 575, 607, 610, 613], "ζ = 1/2": [48, 57, 84, 92, 99, 105, 163, 190, 206, 232, 240, 247, 257, 281, 314, 477, 483, 490, 495, 523, 545, 549, 562, 575, 579, 603, 634]}, "(0, 0, ζ)": {"ζ = 0": [0, 0, 0, 89, 89, 101, 189, 199, 199, 229, 246, 246, 284, 284, 314, 440, 440, 513, 518, 518, 560, 560, 561, 580, 580, 610, 666], "ζ = 1/4*": [31, 32, 54, 83, 84, 106, 190, 193, 204, 232, 249, 252, 282, 285, 309, 451, 453, 516, 517, 520, 560, 560, 571, 574, 574, 611, 650], "ζ = 1/2": [50, 50, 74, 74, 79, 107, 191, 197, 197, 237, 256, 256, 282, 282, 304, 464, 464, 515, 515, 524, 560, 560, 568, 568, 576, 617, 633]}}, "density_of_states": {"bin_width_cm-1": 40, "percent_of_modes": [1, 10, 10, 4, 6, 7, 12, 6, 0, 0, 0, 5, 10, 12, 10, 7, 0]}, "mean_frequency_cm-1": 339, "mean_frequency_by_element_cm-1": {"Ba": 86, "Pt": 184, "Ru": 248, "O": 421}, "debye_temperature_of_the_mean_frequency_K": 649, "widest_gap_cm-1": 118, "branch_groups": [{"branches": 9, "range_cm-1": [0, 208], "kinetic_energy_percent": {"Ba": 33, "O": 30, "Pt": 24, "Ru": 13}}, {"branches": 5, "range_cm-1": [222, 287], "kinetic_energy_percent": {"O": 64, "Ru": 25}}, {"branches": 1, "range_cm-1": [299, 322], "kinetic_energy_percent": {"O": 77, "Ru": 15}}, {"branches": 12, "range_cm-1": [440, 666], "kinetic_energy_percent": {"O": 94}}], "zero_point_energy_meV_per_atom": 63.0, "vibrational_free_energy_meV_per_atom": {"50 K": 63, "100 K": 60, "200 K": 49, "298 K": 30, "600 K": -65, "1000 K": -247}, "vibrational_entropy_J_per_K_mol_atoms": {"50 K": 2.5, "100 K": 6.8, "200 K": 15.1, "298 K": 22.1, "600 K": 37.2, "1000 K": 49.4}, "isochoric_heat_capacity_J_per_K_mol_atoms": {"50 K": 4.2, "100 K": 8.7, "200 K": 15.5, "298 K": 19.4, "600 K": 23.2, "1000 K": 24.3}, "isochoric_specific_heat_at_298_K_J_per_g_K": 0.329, "mean_on_site_force_constant_N_per_m": {"Ba": 69, "Pt": 627, "Ru": 499, "O": 194}, "rms_displacement_along_one_axis_at_298_K_Å": {"Ba": 0.101, "Pt": 0.075, "Ru": 0.077, "O": 0.104}, "rms_displacement_along_one_axis_at_0_K_Å": {"Ba": 0.04, "Pt": 0.029, "Ru": 0.033, "O": 0.059}, "rms_displacement_by_axis_at_298_K_Å": {"Ba": {"c": 0.085, "perpendicular to c": 0.108}, "Pt": {"c": 0.086, "perpendicular to c": 0.069}, "Ru": {"c": 0.089, "perpendicular to c": 0.071}, "O": {"c": 0.111, "perpendicular to c": 0.1}}}, "ground_state": {"method": "r²SCAN", "program": "dft", "energy_above_hull_meV_per_atom": 30, "magnetic_order": "ferromagnetic"}, "notes_on_the_results": {"notes": ["For the interpolation, each force constant is shared among its pair's periodic images, with weights that fall as the seventh power of their distance, and the shares are then adjusted to meet Born and Huang's conditions of rotational invariance and zero stress. That leaves the modes at the superlattice's own wavevectors as they were calculated.", "The zone's boundary is listed only where a wave doubles the cell. The softest mode there has 36% of its kinetic energy on Ba, 29% on Pt, 19% on O and 16% on Ru, and moves the atoms mostly perpendicular to c.", "It's calculated as a metal, without LO–TO splitting, so if the real crystal has a gap, the top of each band of modes may be too low.", "The forces are those of its calculated ferromagnetic order at 0 K.", "The dispersion's lines are in the reciprocal axes of the conventional cell, and run from Γ up to the wave that doubles the primitive cell. A point with * is interpolated, which is least sure for the lowest branches, and can make a real mode imaginary, or an imaginary one real.", "The remaining notes are on the crystal's structure and ground state.", "The Ru ions lie on a symmetry axis and, by a rough count from the net moment, may have their d level partly filled. Uniform strains that split it led to no clearly lower state, but no run started from a Jahn–Teller distortion that alternates from ion to ion. So r²SCAN could have missed a gap that needs such a distortion, or an order of the orbitals or charges."]}, "run_times": {"this_property": ["r²SCAN single point (9 atoms, 8×8×8 k-mesh, spin-polarised): 45 s on 4 vCPUs (AMD EPYC).", "r²SCAN single point, 61 runs (spin-polarised): from 25 s (9 atoms, 8×8×8 k-mesh) to 2.9 min (18 atoms, 600 k-points) on 16 vCPUs (AMD EPYC), summing to 69 min.", "phonopy, phonon spectrum and thermal properties from given force constants (9 atoms): 2 s on 4 vCPUs (AMD EPYC).", "phonopy, phonon spectrum and thermal properties from given force constants (9 atoms): 2 s on 1 vCPU (Intel Xeon).", "phonopy, phonon density of states from given force constants (9 atoms): 1 s on 1 vCPU (Intel Xeon).", "phonopy, phonon dispersion from given force constants (9 atoms): 1 s on 1 vCPU (Intel Xeon).", "Together these used 18 vCPU-hours."]}}